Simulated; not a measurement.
{"series": "Loss of nPr from Sn(nPr)Z3 as a radical, in the gas", "what_changes": "the ligand Z, which stays", "about": "These values are gathered from the members' own records, and the series may have further members that aren't given here. A pair of members is compared in the methods that have both. The methods disagree on it if two put it in opposite orders, each by more than any stated margin, and it's otherwise too close to tell if one is within that margin. Signs are counted likewise. A percentage is null where the mean size is within the margin. Agreement between methods doesn't show that they're right.", "quantities": [{"quantity": "the reaction's enthalpy at 298 K, in kJ/mol", "methods_and_checks": ["Single points, in Gaussian bases, on PBE0-D3(BJ) structures, with shared vibrational and spin–orbit terms. CCSD(T) is in a triple-zeta basis, with MP2's correction to quadruple zeta. A member may never have been made. The check that follows covers only the members that are marked as within it. On 36 measured main-group bond enthalpies (nearly all to H, halogens or alkyls, and none of them to Ga or In), ωB97M-V is off by a mean of 10 kJ/mol (3.1%), and passes the marks that were set beforehand."], "members": [{"member": "SnH3(nPr) (Z = H)", "note": "It's within the check.", "ωB97M-V": 270.9, "PBE0-D3(BJ)": 261.9, "r²SCAN-D4": 244.0, "ωB97M(2)": 278.3, "CCSD(T)": 275.6}, {"member": "SnMe3(nPr) (Z = Me)", "note": "It's within the check.", "ωB97M-V": 277.7, "PBE0-D3(BJ)": 265.9, "r²SCAN-D4": 246.9, "ωB97M(2)": 283.7, "CCSD(T)": 282.3}, {"member": "Sn(nPr)4 (Z = nPr, propyl)", "note": "It's within the check.", "ωB97M-V": 283.1, "PBE0-D3(BJ)": 268.5, "r²SCAN-D4": 246.9, "ωB97M(2)": 286.0, "CCSD(T)": 284.5}, {"member": "Sn(nPr)Cl3 (Z = Cl)", "note": "It's within the check.", "ωB97M-V": 277.6, "PBE0-D3(BJ)": 265.3, "r²SCAN-D4": 246.2, "ωB97M(2)": 286.5, "CCSD(T)": 284.5}], "agreement": {"margin": 4.0, "all methods": {"on_each_member's_sign": {"agree": 4, "disagree": 0}, "on_each_pair's_order": {"agree": 0, "disagree": 0, "too_close_to_tell": 6}}, "PBE0-D3(BJ) against ωB97M-V": {"on_each_member's_sign": {"agree": 4, "disagree": 0}, "on_each_pair's_order": {"agree": 1, "disagree": 0, "too_close_to_tell": 5}, "mean_difference": -11.9, "mean_absolute_difference_as_percent_of_the_mean_size": 4.3, "mean_absolute_difference_in_changes_between_members_as_percent_of_their_mean_size": 47.1}, "r²SCAN-D4 against ωB97M-V": {"on_each_member's_sign": {"agree": 4, "disagree": 0}, "on_each_pair's_order": {"agree": 0, "disagree": 0, "too_close_to_tell": 6}, "mean_difference": -31.3, "mean_absolute_difference_as_percent_of_the_mean_size": 11.3, "mean_absolute_difference_in_changes_between_members_as_percent_of_their_mean_size": 77.7}, "ωB97M(2) against ωB97M-V": {"on_each_member's_sign": {"agree": 4, "disagree": 0}, "on_each_pair's_order": {"agree": 3, "disagree": 0, "too_close_to_tell": 3}, "mean_difference": 6.3, "mean_absolute_difference_as_percent_of_the_mean_size": 2.3, "mean_absolute_difference_in_changes_between_members_as_percent_of_their_mean_size": 52.9}, "CCSD(T) against ωB97M-V": {"on_each_member's_sign": {"agree": 4, "disagree": 0}, "on_each_pair's_order": {"agree": 3, "disagree": 0, "too_close_to_tell": 3}, "mean_difference": 4.4, "mean_absolute_difference_as_percent_of_the_mean_size": 1.6, "mean_absolute_difference_in_changes_between_members_as_percent_of_their_mean_size": 45.2}}}, {"quantity": "the length of the bond that breaks, in Å", "methods_and_checks": ["Relaxed in PBE0-D3(BJ), in the DFT code. On 33 measured gas-phase bond lengths, PBE0-D3(BJ) is off by a mean of 0.009 Å (0.5%), and passes the marks that were set beforehand."], "members": [{"member": "SnH3(nPr) (Z = H)", "PBE0-D3(BJ)": 2.149}, {"member": "SnMe3(nPr) (Z = Me)", "PBE0-D3(BJ)": 2.164}, {"member": "Sn(nPr)4 (Z = nPr, propyl)", "PBE0-D3(BJ)": 2.169}, {"member": "Sn(nPr)Cl3 (Z = Cl)", "PBE0-D3(BJ)": 2.136}]}]}